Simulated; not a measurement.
{"formula": "Ba2CaWN4", "space_group": "Pmmn", "property": "spin–orbit splittings at the band edges", "method": {"name": "r²SCAN with spin–orbit coupling", "program": "dft", "known_error": "In our tests on 11 semiconductors with no atom heavier than tellurium, r²SCAN's split-off energies were typically 5% under the measured ones (in Carrier and Wei, arXiv:cond-mat/0403409), while its gaps are usually too narrow, and its spin splittings have had only one test against measurement (Sakano et al., arXiv:1205.3005)."}, "notes": ["The bands, and so the gap, were made self-consistent with spin–orbit coupling, with no atom moved.", "The crystal has an inversion, which with time reversal keeps every level twofold, so no band's spins are split.", "Coordinates of k are in the reciprocal axes of the conventional cell.", "The remaining notes are on the crystal's structure and ground state.", "The gap in r²SCAN is typically 20 to 30% too narrow, by our tests."], "values": {"r²SCAN_gap_without_the_coupling_eV": 1.7, "r²SCAN_gap_with_the_coupling_eV": 1.7, "valence_top_at": "zone-boundary point k = (0, 0, 0.5)", "conduction_bottom_at": "Γ", "valence_spin_splitting_meV": 0, "valence_spin_splitting_coefficient_α_eV_Å": 0, "conduction_spin_splitting_meV": 0, "conduction_spin_splitting_coefficient_α_eV_Å": 0}, "structure": {"origin_choice": 2, "cell": {"a": 6.203, "b": 7.76, "c": 6.457}, "sites": [["Ba", "4e", 0.25, 0.0031, 0.2346], ["Ca", "2a", 0.25, 0.25, 0.7723], ["W", "2b", 0.25, 0.75, 0.7974], ["N", "4e", 0.25, 0.5437, 0.6465], ["N", "4f", 0.5109, 0.25, 0.0248]], "relaxed_in": "r²SCAN", "starting_structure": "a calculated one from the Alexandria database"}, "ground_state": {"method": "r²SCAN", "program": "dft", "energy_above_hull_meV_per_atom": 63, "magnetic_order": "none"}, "notes_on_the_results": {"notes": ["Without the coupling, neither edge is a threefold level that lies clear of the other bands, so no split-off energy is given.", "The remaining notes are on the crystal's structure and ground state.", "The crystal lies 63 meV per atom above another structure of this formula, one built by analogy with a form of Ba₂CaMoN₄, in space group Pbca.", "Another structure of this formula, a measured one (COD 8101305) in space group Fddd, lies 52 meV per atom below the crystal."]}, "run_times": {"this_property": ["r²SCAN+SOC single point with band energies (16 atoms, 36 k-points, with a search for the band edges over many further k-points): 20 s on 16 vCPUs (AMD EPYC)."]}}